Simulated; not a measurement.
{"formula": "RbMoO2(AsO4)", "space_group": "Fddd", "property": "Bader charges", "method": {"name": "r²SCAN, with Bader's analysis of the density", "program": "our DFT code", "known_error": "In our tests on over 100 crystals, our DFT code's and VASP's mean charges of an element differed by 0.01 e in the median, and by about 0.3 e at most, in perchlorates, where our DFT code's match a calculation with all the electrons."}, "notes": ["Sites are numbered by element in the order of the structure's list, and are given only where an element's atoms differ by 0.05 e or more.", "A Bader charge is not an oxidation state: in a salt it's usually smaller, and in an alloy it also counts how the atoms share the space.", "Our own script averages the atoms' charges, and gives any maximum of the density on a bond between two like atoms of a non-metal or metalloid to those atoms.", "The remaining notes are on the crystal's structure and ground state.", "In a wide-gap oxide of Ti, V, Nb, Ta, Mo or W, the gap in r²SCAN is typically 0 to 15% below the measured edge of absorption, by our tests."], "structure": {"origin_choice": 2, "cell": {"a": 11.111, "b": 12.814, "c": 16.32}, "sites": [["Rb", "16e", 0.3247, 0.125, 0.125], ["Mo", "16f", 0.125, 0.4032, 0.125], ["As", "16g", 0.125, 0.125, 0.4959], ["O", "32h", 0.029, 0.0623, 0.43], ["O", "32h", 0.0525, 0.0345, 0.7005], ["O", "32h", 0.073, 0.3186, 0.1972]], "relaxed_in": "r²SCAN", "starting_structure": "a measured one from the Crystallography Open Database"}, "values": {"mean_charges_e": {"Rb": 0.91, "Mo": 2.82, "As": 2.85, "O": -1.1}, "charges_of_unlike_sites_e": {"O1": -1.21, "O2": -1.23, "O3": -0.86}, "mean_basin_volumes_Å3": {"Rb": 26.8, "Mo": 9.2, "As": 7.6, "O": 15.9}}, "ground_state": {"method": "r²SCAN", "program": "our DFT code", "energy_above_hull_meV_per_atom": 0, "magnetic_order": "none"}, "notes_on_the_results": {"notes": ["The basins leave out 4% of the cell, where the density is under 0.001 electrons per bohr³."]}, "run_times": {"this_property": ["Our DFT code, r²SCAN single point with Bader charges (36 atoms, 75 k-points): 21 s on 16 vCPUs (AMD EPYC)."]}}